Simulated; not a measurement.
{"material": "HfO2 with La on 6.25% of the cation sites and Nb on 6.25% of the cation sites, as a (001) film at -2% biaxial strain", "wanted": "its permittivity, stiffness and piezoelectric constants", "series": ["Fluorite oxides with 2 La on cation sites and 2 Nb on cation sites, in a cell of 32 formula units, as a (001) film at -2% strain: the host changes", "HfO2 with 2 X on cation sites and 2 Nb on cation sites, in a cell of 32 formula units, as a (001) film at -2% strain: the element X changes", "HfO2 with 2 La on cation sites and 2 Nb on cation sites, in a cell of 32 formula units, as a (001) film: the strain changes"], "method": "Plane-wave PAW DFT in our DFT code, at 0 K, in a neutral periodic cell of 32 formula units, Hf28La2Nb2O64, with a smooth cutoff centred at 570 eV (510 in HSE06). Structures were searched with the learned potential PET-MAD, and relaxed on the forces of r²SCAN+rVV10. The cations are in one fixed quasi-random arrangement. The search for the tetragonal phase leans against forms in which Hf and Zr lose their eighth bond, so such a form can lie lower. The film is a bulk cell with no surfaces, whose plane is held at this strain from the same composition's stress-free polar phase (positive is tensile). It can stretch and shear out of that plane. The other phases are clamped to that plane, each in the lowest of the orientations that fit it best. One that wasn't found may last in an orientation that fits less well. Values in r²SCAN, PBEsol and LDA are each relaxed again in that functional, on its own lattice. Gaps are between the last filled and the first empty level on four k-points that include Γ, after a search for lower electronic states, and HSE06's are on the r²SCAN+rVV10 structures. Optical permittivities and Born charges are by perturbation theory, on k-points that our DFT code refines. The ions' harmonic response, the stiffness and the Berry phases are by finite differences on the k-point (¼, ¼, ¼).", "definitions": "Permittivities are relative and at fixed strain, stiffnesses are at fixed field, and piezoelectric constants are the proper ones. All are those of one domain, with no part from moving walls, hopping defects or a change of phase. Axes 1, 2 and 3 are x, y and z, which lie along or near each cell's a, b and c. In the polar phase a is the long axis, and c points along the polarisation as counted from the fluorite structure. The tetragonal phase has a cell like the fluorite's, and its fourfold axis is that of its largest shift, which is usually a. d33f is along the normal of the film, with the plane across it clamped. A mean is a third of the trace. Stiffnesses are the slopes of the stress in the strained state, and C13 is that of σ3. The effective polar frequency is that at which one vibration with all the Born charges' strength would give the ions' part of the permittivity. The shifts are means along axis 3, for a field or a strain along it, and linearity is tested only there. Coordinations are Hoppe's effective ones.", "known_errors": ["Mean errors of r²SCAN+rVV10 against measurements at room temperature, with marks that were set beforehand: monoclinic and polar fluorites' static permittivity, 17% on 4 values (mark 25%); bulk yttria-stabilised zirconia's static permittivity, 21% on 4 values (mark 20%) and 44% on 1 change with doping, which misses; doped tetragonal and cubic films' static permittivity, 41% on 6 values (mark 25%), which misses; yttria-stabilised zirconia's optical permittivity, 9% on 1 value (mark 10%).", "For HfO2 and its alloys alone, the sizes were off by these amounts: static permittivity −31 to +145% (8 values).", "For ZrO2 and its alloys alone, the sizes were off by these amounts: static permittivity −11 to +27% (6 values); optical permittivity +9% (1 value).", "Laboratories differ by up to about half on these permittivities. Stiffnesses, piezoelectric constants, strained films and uncompensated vacancies weren't checked against measurements.", "Against denser k-meshes, in one or two doped cells, the semilocal permittivities, stiffnesses and e33 moved by 0.2% at most, and the shears' e by under 2%, but the one k-point splits tetragonal HfO2's two equal principal values by up to 6%.", "In 16 polar cells VASP, along our DFT code's patterns of shifts, differed on average by 2.9% in the ions' part of ε33, 3.7% in e33 and 0.6% in C33.", "In 3 doped hafnias, the standard deviation between two or three quasi-random arrangements was 0 to 2% in the monoclinic phase's mean static permittivity, 1 to 5% in the polar one's, 18 to 39% in the tetragonal one's and 7 to 43% in e33.", "In 5 doped zirconias, the standard deviation between two or three quasi-random arrangements was 0 to 1% in the monoclinic phase's mean static permittivity, 1 to 10% in the polar one's, 2 to 7% in the tetragonal one's and 3 to 32% in e33."], "doubts": ["Some of these results are doubtful; see the notes after them."], "phases": {"polar orthorhombic (Pca2₁)": {"mean_static_permittivity": {"r²SCAN+rVV10": 21.9, "r²SCAN": 22.5, "PBEsol": 23.3, "LDA": 22.2}, "static_permittivity_normal_to_the_film": {"r²SCAN+rVV10": 23.3, "r²SCAN": 23.9, "PBEsol": 24.3, "LDA": 23.1}, "static_permittivity_11_22_33": {"r²SCAN+rVV10": [19.3, 23.2, 23.3], "r²SCAN": [19.8, 23.9, 23.9], "PBEsol": [20.4, 25.1, 24.3], "LDA": [19.5, 24.1, 23.1]}, "mean_optical_permittivity": {"r²SCAN+rVV10": 4.86, "r²SCAN": 4.84, "PBEsol": 5.29, "LDA": 5.31}, "e33_C_per_m2": {"r²SCAN+rVV10": -0.99, "r²SCAN": -0.79, "PBEsol": -0.9, "LDA": -1.11}, "e31_C_per_m2": {"r²SCAN+rVV10": -1.08, "r²SCAN": -1.24, "PBEsol": -1.01, "LDA": -0.84}, "e32_C_per_m2": {"r²SCAN+rVV10": -1.42, "r²SCAN": -1.38, "PBEsol": -1.35, "LDA": -1.31}, "e15_C_per_m2": {"r²SCAN+rVV10": -0.04, "r²SCAN": -0.08, "PBEsol": -0.02, "LDA": 0.03}, "e24_C_per_m2": {"r²SCAN+rVV10": 0.88, "r²SCAN": 0.87, "PBEsol": 0.93, "LDA": 0.97}, "d33f_pm_per_V": {"r²SCAN+rVV10": -2.5, "r²SCAN": -1.98, "PBEsol": -2.33, "LDA": -2.78}, "C11_C22_C33_GPa": {"r²SCAN+rVV10": [442, 411, 412], "r²SCAN": [427, 411, 415], "PBEsol": [423, 395, 400], "LDA": [453, 414, 417]}, "C23_C13_C12_GPa": {"r²SCAN+rVV10": [157, 145, 196], "r²SCAN": [155, 138, 187], "PBEsol": [153, 143, 190], "LDA": [164, 159, 208]}, "C44_C55_C66_GPa": {"r²SCAN+rVV10": [95, 100, 146], "r²SCAN": [93, 95, 142], "PBEsol": [87, 92, 138], "LDA": [92, 100, 147]}, "gap_eV": {"r²SCAN+rVV10": 3.49, "r²SCAN": 3.49, "PBEsol": 3.08, "LDA": 3.09, "HSE06": 4.6}, "lattice_constants_A": {"r²SCAN+rVV10": [5.152, 4.957, 5.153], "r²SCAN": [5.171, 4.969, 5.166], "PBEsol": [5.147, 4.955, 5.152], "LDA": [5.099, 4.917, 5.112]}, "what_explains_them_in_r²SCAN+rVV10": {"angles_deg": [89.4, 89.8, 90.0], "volume_per_cation_site_A3": 32.9, "density_g_per_cm3": 10.23, "by_element": {"La": {"coordination": 6.8, "bond_A": 2.347, "bader_charge_e": 2.14, "mean_born_charge_e": 4.38, "shift_against_O_pm_per_MV_per_cm": 1.0, "shift_against_O_pm_per_percent_of_strain": -1.83}, "Hf": {"coordination": 6.7, "bond_A": 2.118, "bader_charge_e": 2.72, "mean_born_charge_e": 5.24, "shift_against_O_pm_per_MV_per_cm": 0.73, "shift_against_O_pm_per_percent_of_strain": -0.81}, "Nb": {"coordination": 6.5, "bond_A": 2.035, "bader_charge_e": 2.88, "mean_born_charge_e": 6.2, "shift_against_O_pm_per_MV_per_cm": 0.74, "shift_against_O_pm_per_percent_of_strain": -0.83}, "O": {"coordination": 3.3, "bond_A": 2.115, "bader_charge_e": -1.35, "mean_born_charge_e": -2.62}}, "mean_stress_in_the_plane_GPa": -9.7, "anions'_mean_polar_shift_A": 0.294, "effective_polar_frequency_per_cm": 311, "ions'_part_of_the_permittivity_33": {"linear": 18.5, "between fields of ±1 MV/cm": 18.5}, "with_the_ions_clamped": {"e33_C_per_m2": 0.67, "C33_GPa": 460}, "ions'_part_of_e33_C_per_m2": {"linear": -1.66, "between strains of ±0.5%": -1.66}}}, "tetragonal (P4₂/nmc)": {"orientation": "It has its fourfold axis along the film's normal.", "mean_static_permittivity": {"r²SCAN+rVV10": 32.0, "r²SCAN": 27.1, "PBEsol": 31.4, "LDA": 32.9}, "static_permittivity_normal_to_the_film": {"r²SCAN+rVV10": 19.1, "r²SCAN": 18.7, "PBEsol": 20.2, "LDA": 20.0}, "static_permittivity's_principal_values": {"r²SCAN+rVV10": [18.9, 35.6, 41.6], "r²SCAN": [18.5, 29.2, 33.5], "PBEsol": [20.0, 34.1, 40.1], "LDA": [20.0, 37.5, 41.3]}, "mean_optical_permittivity": {"r²SCAN+rVV10": 4.77, "r²SCAN": 4.72, "PBEsol": 5.18, "LDA": 5.24}, "gap_eV": {"r²SCAN+rVV10": 3.76, "r²SCAN": 3.76, "PBEsol": 3.31, "LDA": 3.36, "HSE06": 4.88}, "lattice_constants_A": {"r²SCAN+rVV10": [5.152, 4.957, 5.288], "r²SCAN": [5.171, 4.969, 5.332], "PBEsol": [5.147, 4.955, 5.284], "LDA": [5.099, 4.917, 5.208]}, "share_of_Hf_and_Zr_with_eight_bonds_of_those_that_vacancies_allow": {"r²SCAN+rVV10": 0.36, "r²SCAN": 0.21, "PBEsol": 0.36, "LDA": 0.54}, "what_explains_them_in_r²SCAN+rVV10": {"angles_deg": [93.3, 89.2, 90.0], "volume_per_cation_site_A3": 33.71, "density_g_per_cm3": 9.985, "by_element": {"La": {"coordination": 7.7, "bond_A": 2.403, "bader_charge_e": 2.16, "mean_born_charge_e": 4.27, "shift_against_O_pm_per_MV_per_cm": 0.58}, "Hf": {"coordination": 6.4, "bond_A": 2.117, "bader_charge_e": 2.73, "mean_born_charge_e": 5.23, "shift_against_O_pm_per_MV_per_cm": 0.53}, "Nb": {"coordination": 4.6, "bond_A": 1.926, "bader_charge_e": 2.84, "mean_born_charge_e": 6.06, "shift_against_O_pm_per_MV_per_cm": 1.03}, "O": {"coordination": 3.1, "bond_A": 2.113, "bader_charge_e": -1.35, "mean_born_charge_e": -2.61}}, "mean_stress_in_the_plane_GPa": -5.0, "anions'_mean_tetragonal_shift_along_a_b_c_A": [0.06, 0.04, 0.31], "effective_polar_frequency_per_cm": 241, "ions'_part_of_the_permittivity_33": {"linear": 14.5, "between fields of ±1 MV/cm": 14.5}}}, "monoclinic (P2₁/c)": {"orientation": "It has its long axis (when stress-free) along the film's normal and its twofold axis in the film's plane.", "mean_static_permittivity": {"r²SCAN+rVV10": 18.5, "r²SCAN": 19.3, "PBEsol": 19.6, "LDA": 18.4}, "static_permittivity_normal_to_the_film": {"r²SCAN+rVV10": 15.7, "r²SCAN": 16.0, "PBEsol": 16.2, "LDA": 15.4}, "static_permittivity's_principal_values": {"r²SCAN+rVV10": [15.3, 19.4, 20.7], "r²SCAN": [15.6, 20.1, 22.1], "PBEsol": [16.0, 20.2, 22.4], "LDA": [15.2, 19.2, 20.7]}, "mean_optical_permittivity": {"r²SCAN+rVV10": 4.73, "r²SCAN": 4.68, "PBEsol": 5.11, "LDA": 5.16}, "gap_eV": {"r²SCAN+rVV10": 3.45, "r²SCAN": 3.47, "PBEsol": 3.04, "LDA": 3.03, "HSE06": 4.55}, "lattice_constants_A": {"r²SCAN+rVV10": [5.152, 4.957, 5.363], "r²SCAN": [5.171, 4.969, 5.42], "PBEsol": [5.147, 4.955, 5.392], "LDA": [5.099, 4.917, 5.319]}, "what_explains_them_in_r²SCAN+rVV10": {"angles_deg": [97.7, 89.9, 90.0], "volume_per_cation_site_A3": 33.93, "density_g_per_cm3": 9.917, "by_element": {"La": {"coordination": 6.6, "bond_A": 2.324, "bader_charge_e": 2.13, "mean_born_charge_e": 4.36, "shift_against_O_pm_per_MV_per_cm": 0.52}, "Hf": {"coordination": 6.6, "bond_A": 2.11, "bader_charge_e": 2.71, "mean_born_charge_e": 5.19, "shift_against_O_pm_per_MV_per_cm": 0.44}, "Nb": {"coordination": 6.2, "bond_A": 2.023, "bader_charge_e": 2.88, "mean_born_charge_e": 6.21, "shift_against_O_pm_per_MV_per_cm": 0.45}, "O": {"coordination": 3.3, "bond_A": 2.109, "bader_charge_e": -1.34, "mean_born_charge_e": -2.6}}, "mean_stress_in_the_plane_GPa": -9.6, "effective_polar_frequency_per_cm": 343, "ions'_part_of_the_permittivity_33": {"linear": 11.1, "between fields of ±1 MV/cm": 11.1}}}}, "changes": {"from": "HfO2 with La on 6.25% of the cation sites and Nb on 6.25% of the cation sites, as a (001) film at 0% biaxial strain", "the polar phase's static permittivity normal to the film": {"r²SCAN+rVV10": -0.8, "r²SCAN": -1.2, "PBEsol": -0.8, "LDA": -0.3, "methods_agree_on_the_sign": "yes"}, "the polar phase's e33, in C/m²": {"r²SCAN+rVV10": 0.61, "r²SCAN": 0.71, "PBEsol": 0.61, "LDA": 0.54, "methods_agree_on_the_sign": "yes"}, "the polar phase's d33 with its plane clamped, in pm/V": {"r²SCAN+rVV10": 1.83, "r²SCAN": 2.02, "PBEsol": 1.89, "LDA": 1.68, "methods_agree_on_the_sign": "yes"}, "the monoclinic phase's static permittivity normal to the film, with its long axis (when stress-free) along the film's normal and its twofold axis in the film's plane": {"r²SCAN+rVV10": -0.2, "r²SCAN": -0.4, "PBEsol": -0.4, "LDA": -0.3, "methods_agree_on_the_sign": "too close to tell"}}, "r²SCAN+rVV10_structure_of_the_polar_phase": {"cell_A": [[10.303, 0.0, 0.0], [0.0, 9.915, 0.0], [0.044, 0.108, 10.305]], "fractional_positions": {"La": "0.9930 0.9995 0.9946; 0.4921 0.5003 0.4969", "Hf": "0.9831 0.9912 0.4997; 0.0152 0.7551 0.7460; 0.0159 0.7578 0.2512; 0.9846 0.4894 0.0002; 0.9816 0.4910 0.5003; 0.0177 0.2613 0.7457; 0.0183 0.2621 0.2561; 0.7635 0.9887 0.7494; 0.7670 0.9877 0.2511; 0.7358 0.7603 0.0030; 0.7342 0.7639 0.5034; 0.7662 0.4902 0.2466; 0.7291 0.2591 0.0029; 0.7350 0.2539 0.4977; 0.4818 0.9899 0.9990; 0.4838 0.9904 0.5022; 0.5138 0.7618 0.7531; 0.5174 0.7628 0.2470; 0.4833 0.4917 0.0006; 0.5153 0.2574 0.7511; 0.2649 0.9887 0.7487; 0.2639 0.9892 0.2490; 0.2332 0.7532 0.9971; 0.2297 0.7611 0.4995; 0.2662 0.4873 0.7517; 0.2646 0.4904 0.2482; 0.2344 0.2617 0.0034; 0.2341 0.2589 0.5010", "Nb": "0.7663 0.4884 0.7537; 0.5152 0.2553 0.2501", "O": "0.8634 0.8411 0.8653; 0.8782 0.8528 0.6232; 0.8707 0.8525 0.3764; 0.8701 0.8414 0.1328; 0.9315 0.5771 0.8089; 0.8078 0.5841 0.5757; 0.9306 0.5870 0.3184; 0.8125 0.5829 0.0635; 0.8631 0.3519 0.8723; 0.8823 0.3530 0.6241; 0.8665 0.3551 0.3760; 0.8813 0.3534 0.1254; 0.9267 0.0911 0.7897; 0.8105 0.0838 0.5595; 0.9313 0.0906 0.3198; 0.8027 0.0948 0.0795; 0.6185 0.8887 0.8771; 0.6281 0.9101 0.6266; 0.6194 0.8951 0.3763; 0.6291 0.8988 0.1248; 0.6872 0.6479 0.8146; 0.5696 0.6854 0.5806; 0.6770 0.6519 0.3306; 0.5675 0.6619 0.0661; 0.6200 0.3990 0.8733; 0.6472 0.3845 0.6365; 0.6219 0.3795 0.3583; 0.6273 0.3944 0.1234; 0.6771 0.1539 0.8300; 0.5605 0.1668 0.5649; 0.6760 0.1559 0.3161; 0.5558 0.1646 0.0755; 0.3684 0.8530 0.8761; 0.3798 0.8550 0.6273; 0.3692 0.8553 0.3749; 0.3840 0.8518 0.1227; 0.4348 0.5882 0.8186; 0.3028 0.5972 0.5813; 0.4288 0.5912 0.2905; 0.3119 0.5808 0.0597; 0.3723 0.3517 0.8780; 0.3714 0.3420 0.6327; 0.3686 0.3416 0.3639; 0.3830 0.3489 0.1268; 0.4315 0.0863 0.8168; 0.3137 0.0843 0.5639; 0.4376 0.0913 0.3110; 0.3116 0.0840 0.0657; 0.1276 0.8809 0.8614; 0.1283 0.8961 0.6217; 0.1162 0.8974 0.3737; 0.1425 0.8805 0.1323; 0.1757 0.6487 0.8231; 0.0562 0.6649 0.5637; 0.1818 0.6580 0.3231; 0.0589 0.6624 0.0657; 0.1174 0.3900 0.8772; 0.1289 0.3990 0.6255; 0.1199 0.3967 0.3786; 0.1302 0.4073 0.1263; 0.1761 0.1522 0.8301; 0.0660 0.1631 0.5673; 0.1845 0.1579 0.3234; 0.0749 0.1784 0.0879"}}, "notes_on_the_results": {"doubts": ["In every method the tetragonal cell has distorted with the cell's own period, and only 21 to 54% of the Hf and Zr that could have eight bonds keep them. That can halve its permittivity."]}, "run_times": ["one phase's search with PET-MAD, and its r²SCAN+rVV10 relaxations in our DFT code, 6 runs (96 atoms): 222 to 1,379 s each on 8 vCPUs (AMD EPYC).", "one phase's r²SCAN+rVV10 relaxations in our DFT code as a clamped film, with starts and steps from PET-MAD, 3 runs (96 atoms): 209 to 470 s each on 8 vCPUs (AMD EPYC).", "r²SCAN+rVV10 relaxations and responses to fields and strains, for 3 phases, in our DFT code (96 atoms): 8,217 s on 16 vCPUs (Intel Xeon).", "the phases relaxed again in r²SCAN, in our DFT code, with steps from PET-MAD (96 atoms): 240 s on 8 vCPUs (AMD EPYC).", "r²SCAN relaxations and responses to fields and strains, for 3 phases, in our DFT code (96 atoms): 2,450 s on 16 vCPUs (AMD EPYC).", "the phases relaxed again in PBEsol, in our DFT code, with steps from PET-MAD (96 atoms): 301 s on 8 vCPUs (AMD EPYC).", "PBEsol relaxations and responses to fields and strains, for 3 phases, in our DFT code (96 atoms): 1,813 s on 16 vCPUs (AMD EPYC).", "the phases relaxed again in LDA, in our DFT code, with steps from PET-MAD (96 atoms): 309 s on 8 vCPUs (AMD EPYC).", "LDA relaxations and responses to fields and strains, for 3 phases, in our DFT code (96 atoms): 1,627 s on 16 vCPUs (AMD EPYC).", "HSE06 single points in our DFT code, with a search for lower electronic states (96 atoms): 35 s on one H100."]}